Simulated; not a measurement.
{"formula": "La3TaO7", "space_group": "P-1", "property": "lattice thermal conductivity", "of": {"temperature_K": 600}, "method": {"name": "the phonons' Boltzmann equation with three-phonon, four-phonon and isotope scattering, and wave-like tunnelling between branches, on forces from r²SCAN", "program": "The DFT code, phono3py 4.13 and FourPhonon 1.3, with our own scripts for the force constants", "known_error": "In our test of r²SCAN near 300 K on 7 crystals with such strongly damped phonons, it was typically a factor of 1.4 from the measured value, and mostly too low."}, "notes": ["The crystal is taken as perfectly ordered, and any mixing of its elements on one kind of site, as in a solid solution, would usually lower the conductivity, and greatly if their masses differ widely.", "The conductivity is a mean over directions, for the perfect lattice as it is at 0 K, whether or not that survives to this temperature.", "The force constants were fitted to the forces in 142 randomly displaced supercells, with Born charges found by perturbation theory with r²SCAN.", "The strongest bonds set the cubic forces' share, which says little of a loosely held atom.", "The carriers' medians are weighted by the heat that each mode carries, and that of the free path needn't be the product of the other two. These medians follow whichever modes still carry the heat, so more scattering can raise them.", "Branches are counted from the lowest at each wavevector.", "The phonons' mesh has 343 wavevectors, and a listed mode's share of the heat is that of all its equivalent wavevectors together. The modes nearest Γ also stand for the longer waves that the mesh misses, so their shares, and those of the lowest frequencies, depend on the mesh.", "Tunnelling between branches is in the conductivity, and is left out of the shares of the heat and of the medians.", "An element's sites are numbered in the order in which the structure lists them.", "Wavevectors q are in the reciprocal axes of the conventional cell.", "The values leave out spin–orbit coupling.", "The remaining notes are on the crystal's structure and ground state.", "In a wide-gap oxide of Ti, V, Nb, Ta, Mo or W, the gap in r²SCAN is typically 0 to 15% below the measured edge of absorption, by our tests."], "caution": "Some of these results are doubtful; see the notes after them.", "structure": {"cell": {"a": 6.676, "b": 6.736, "c": 7.867, "alpha": 73.07, "beta": 89.94, "gamma": 83.23}, "sites": [["La", "2i", 0.2541, 0.4673, 0.3861], ["La", "2i", 0.2564, 0.4738, 0.8802], ["La", "2i", 0.4563, 0.9923, 0.2507], ["Ta", "1a", 0, 0, 0], ["Ta", "1b", 0, 0, 0.5], ["O", "2i", 0.0602, 0.9839, 0.2545], ["O", "2i", 0.0785, 0.6875, 0.0667], ["O", "2i", 0.079, 0.6864, 0.5893], ["O", "2i", 0.2804, 0.0662, 0.9556], ["O", "2i", 0.2797, 0.068, 0.5109], ["O", "2i", 0.4377, 0.3534, 0.1622], ["O", "2i", 0.4496, 0.3666, 0.6586]], "relaxed_in": "r²SCAN", "starting_structure": "a guess, made by putting other elements into another crystal's structure, and relaxing or resizing it with learned potentials"}, "values": {"conductivity_W_per_m_K": 2.2, "conductivity_by_axis_W_per_m_K": {"a": 2.1, "b": 1.9, "c": 2.7}, "principal_conductivities_W_per_m_K": [1.6, 2.2, 2.7], "isotopically_pure_conductivity_W_per_m_K": 2.2, "conductivity_in_100_nm_grains_W_per_m_K": 1.9, "conductivity_by_axis_within_one_100_nm_grain_W_per_m_K": {"a": 1.7, "b": 1.6, "c": 2.4}, "frequency_below_which_heat_is_carried_in_100_nm_grains_cm-1": {"50%": 61, "90%": 280}, "percent_of_heat_by_the_lowest_three_branches_in_100_nm_grains": 59, "lattice_thermal_diffusivity_mm2_per_s": 0.84, "isochoric_heat_capacity_MJ_per_m3_K": 2.57, "heat_carriers": {"median_free_path_nm": 12, "median_speed_km_per_s": 2.7, "median_lifetime_ps": 4.4, "percent_of_heat_capacity_that_carries_half_the_heat": 0.61}, "frequency_below_which_heat_is_carried_cm-1": {"50%": 56, "90%": 204}, "percent_of_heat_by_frequency_cm-1": {"0 to 50": 45, "50 to 100": 31, "100 to 150": 10, "150 to 200": 4, "200 to 250": 1, "250 to 300": 1, "300 to 350": 2, "350 to 400": 1, "over 400": 5}, "percent_of_heat_by_branch": {"1": 22, "2": 25, "3": 19, "4": 2, "5": 3, "6": 3, "7 to 66": 26}, "modes_that_carry_the_most_heat": [{"branch": 3, "at": "q = (1/7, 0, 0)", "equivalent_wavevectors": 2, "frequency_cm-1": 41, "speed_km_per_s": 5.6, "lifetime_ps": 14, "percent_of_heat": 4.5}, {"branch": 3, "at": "q = (0, 1/7, 0)", "equivalent_wavevectors": 2, "frequency_cm-1": 39, "speed_km_per_s": 5.1, "lifetime_ps": 9.2, "percent_of_heat": 2.3}, {"branch": 3, "at": "q = (0, 0, 1/7)", "equivalent_wavevectors": 2, "frequency_cm-1": 40, "speed_km_per_s": 6.1, "lifetime_ps": 7.1, "percent_of_heat": 2.1}, {"branch": 1, "at": "q = (0, 0, 1/7)", "equivalent_wavevectors": 2, "frequency_cm-1": 19, "speed_km_per_s": 3.0, "lifetime_ps": 28, "percent_of_heat": 2.0}, {"branch": 2, "at": "q = (0, 0, 1/7)", "equivalent_wavevectors": 2, "frequency_cm-1": 21, "speed_km_per_s": 3.4, "lifetime_ps": 20, "percent_of_heat": 1.9}, {"branch": 3, "at": "q = (0, 1/7, 1/7)", "equivalent_wavevectors": 2, "frequency_cm-1": 48, "speed_km_per_s": 5.6, "lifetime_ps": 6.3, "percent_of_heat": 1.8}, {"branch": 2, "at": "q = (1/7, 0, 0)", "equivalent_wavevectors": 2, "frequency_cm-1": 24, "speed_km_per_s": 3.2, "lifetime_ps": 18, "percent_of_heat": 1.8}, {"branch": 3, "at": "q = (1/7, 0, −1/7)", "equivalent_wavevectors": 2, "frequency_cm-1": 57, "speed_km_per_s": 5.8, "lifetime_ps": 6.0, "percent_of_heat": 1.6}], "heat_capacity_weighted_anharmonic_linewidth_percent_of_frequency": 6.7, "cubic_forces_at_classical_thermal_displacements_percent_of_harmonic": 21, "four_phonon_percent_of_heat_carrying_phonons_scattering": 11, "tunnelling_percent_of_conductivity": 34}, "ground_state": {"method": "r²SCAN", "program": "dft", "energy_above_hull_meV_per_atom": 9, "magnetic_order": "none"}, "notes_on_the_results": {"notes": ["The direction of the lowest principal value lies 24° from the normal to a and c.", "The conductivity would be 8% higher without four-phonon scattering, and unchanged in the relaxation-time approximation.", "Our own correction for the longest sound waves, which phono3py's mesh samples poorly, gives 10% of the conductivity.", "The grains' walls are taken to scatter every phonon. The conductivity in grains includes 0.74 W/(m K) of tunnelling, which was calculated again with the walls' scattering added to the modes' widths. The values by axis within one grain include tunnelling.", "Tunnelling isn't calculated again for the mean values without four-phonon scattering and with one isotope of each element, but is held at 0.74 W/(m K).", "By the fitted force constants, the lowest optical mode at Γ is 64 cm⁻¹, moving the atoms mostly along c, with 63% of its kinetic energy on Ta (34% on Ta1 and 29% on Ta2) and 34% on La (18% on La1 and 14% on La2); and the lowest mode of the waves that double the cell, at q = (0, 1/2, 0), is 47 cm⁻¹, moving the atoms mostly along a, with 47% of its kinetic energy on La (41% on La3), 41% on Ta (21% on Ta1 and 21% on Ta2) and 12% on O. A mode can be low because its atoms are heavy, so these shares needn't show which atom is held most loosely.", "At 600 K its phonons are strongly damped. Heat then also shifts their frequencies, which is left out, and can change the value by a third or more.", "A separate calculation of its harmonic spectrum, by frozen waves, found no imaginary mode at its own wavevectors.", "The remaining notes are on the crystal's structure and ground state.", "The crystal lies 9 meV per atom above another structure of this formula, one from the Materials Project in space group Cmcm."]}, "run_times": {"this_property": ["Drawing of randomly displaced supercells: 5 s on 4 vCPUs (AMD EPYC).", "r²SCAN single point, 136 runs: from 8 s (66 atoms, 4 k-points) to 42 s (110 atoms, 2×2×2 k-mesh) on 16 vCPUs, summing to 35 min.", "r²SCAN single point, 10 runs (2 k-points): from 17 s (66 atoms) to 34 s (88 atoms) on 4 vCPUs (AMD EPYC), summing to 4.3 min.", "r²SCAN DFPT permittivity and Born charges with their ground state (22 atoms, 36 k-points, further k-points of its own for the field's response): 27 s on 16 vCPUs (AMD EPYC).", "phono3py and FourPhonon, phonon Boltzmann transport with three-phonon scattering and randomly sampled four-phonon processes, after a fit of force constants to given forces (22 atoms, 343 three-phonon q-points): 20 min on 16 vCPUs (AMD EPYC).", "Together these used 15 vCPU-hours."]}}